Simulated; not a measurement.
{"formula": "LiMnAlO4", "space_group": "Imma", "property": "electric field gradients and quadrupole couplings", "method": {"name": "r²SCAN+U (U = 1.7 eV on Mn)", "program": "dft", "known_error": "In our tests on 74 crystals, none a known magnet or with a U, 83 quadrupole couplings lay typically 10% from the measured ones, but small ones can be far off, and in four salts with nearly degenerate d orbitals Fe's Mössbauer splittings were mostly 1.6 to 3 times too large."}, "notes": ["The gradients are for atoms at rest. Vzz is the tensor's principal value of largest size. A coupling is the size of eQVzz/h, for the isotope's tabulated quadrupole moment Q (Stone, IAEA, INDC(NDS)-0833, 2021). A site's number counts its element's sites in the structure's order.", "The gradients are those of the magnetic state, whose order, uneven filling of the orbitals or slight distortion can give a site a gradient or an asymmetry that the structure's symmetry forbids. Where it makes a site's atoms differ, the largest is given. An NQR line leaves out the hyperfine field of that order, which would split it.", "The remaining notes are on the crystal's structure and ground state.", "In our tests on oxides, the gap in r²SCAN with a U missed measured ones by 0.5 eV on average, and was about as often too wide as too narrow.", "r²SCAN+U can choose the wrong magnetic order, or give one to a crystal that really has none."], "caution": "Some of these results are doubtful; see the notes after them.", "values": {"sites": {"Li": {"Vzz_1e21_V_per_m2": -0.055, "asymmetry": 0.69, "isotope": "7Li", "quadrupole_coupling_size_MHz": 0.053, "highest_NQR_line_MHz": 0.029}, "Mn": {"Vzz_1e21_V_per_m2": -3.35, "asymmetry": 0.48, "isotope": "55Mn", "quadrupole_coupling_size_MHz": 26.8, "highest_NQR_line_MHz": 7.7}, "Al": {"Vzz_1e21_V_per_m2": -1.2, "asymmetry": 0.95, "Vzz_axis": "at 43° to its shortest bond (to O)", "isotope": "27Al", "quadrupole_coupling_size_MHz": 4.24, "highest_NQR_line_MHz": 1.13}, "O1": {"Vzz_1e21_V_per_m2": 5.95, "asymmetry": 0.53, "isotope": "17O", "quadrupole_coupling_size_MHz": 3.68, "highest_NQR_line_MHz": 1.05}, "O2": {"Vzz_1e21_V_per_m2": -6.23, "asymmetry": 0.41, "isotope": "17O", "quadrupole_coupling_size_MHz": 3.85, "highest_NQR_line_MHz": 1.12}}}, "structure": {"cell": {"a": 5.648, "b": 5.715, "c": 8.053}, "sites": [["Li", "4e", 0, 0.25, 0.6355], ["Mn", "4a", 0, 0, 0], ["Al", "4c", 0.25, 0.25, 0.25], ["O", "8h", 0, 0.0292, 0.2353], ["O", "8i", 0.2253, 0.25, 0.0117]], "relaxed_in": "r²SCAN+U (U = 1.7 eV on Mn)", "starting_structure": "a guess, made by putting other elements into another crystal's structure, and relaxing or resizing it with learned potentials"}, "ground_state": {"method": "r²SCAN+U", "program": "dft", "energy_above_hull_meV_per_atom": 0, "magnetic_order": "antiferromagnetic"}, "notes_on_the_results": {"notes": ["By Löwdin's projections, Al's p orbital along the axis of Vzz holds 0.45 electrons, and the two across it 0.43 each on average. These counts move charge from anions to cations, so they compare only between sites with like neighbours, and to about 0.03 electron. In our tests an imbalance of under 0.2 electron followed the gradient poorly.", "Where the asymmetry is near 1, Vzz's sign and axis say little.", "The remaining notes are on the crystal's structure and ground state.", "Learned potentials relaxed some other structures of this formula and put them higher, and DFT didn't calculate them, so one may still be lower."]}, "run_times": {"this_property": ["r²SCAN+U single point with electric field gradients (28 atoms, 150 k-points, spin-polarised): 47 s on 16 vCPUs (Intel Xeon).", "r²SCAN+U single point (28 atoms, 150 k-points, spin-polarised): 77 s on 16 vCPUs (Intel Xeon).", "Together these used 33 vCPU-minutes."]}}